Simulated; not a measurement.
{"formula": "Cs2KCa2Cl7", "space_group": "I4/mmm", "property": "refractive index and optical absorption", "method": {"name": "r²SCAN+rVV10 by independent particles, moved to HSE06's gap, without excitons, local fields, phonons or spin–orbit coupling", "program": "dft", "known_error": "In our tests on 54 crystals with direct gaps over 1.2 eV, it missed the refractive index measured below the gap by 3% on average, while Abbe numbers were about a quarter too high, and absorption near the edge was often only half the measured."}, "notes": ["The onsets rest on HSE06's gap, which is too narrow in such halides, and leave out excitons, which lower a real edge and so take back part of that error. In our tests on five, that gap lay from 1.5 eV under the measured edge of absorption to 0.3 above it.", "The remaining notes are on the crystal's structure and ground state.", "The gap of a halide in r²SCAN+rVV10 is typically 25 to 35% too narrow, by our tests."], "structure": {"cell": {"a": 5.323, "c": 27.57}, "sites": [["Cs", "4e", 0, 0, 0.1817], ["K", "2a", 0, 0, 0], ["Ca", "4e", 0, 0, 0.4029], ["Cl", "2b", 0, 0, 0.5], ["Cl", "4e", 0, 0, 0.3053], ["Cl", "8g", 0, 0.5, 0.0919]], "relaxed_in": "r²SCAN+rVV10", "starting_structure": "a calculated one from the Alexandria database"}, "values": {"refractive_index_at_long_wavelengths": 1.62, "electronic_permittivity": 2.62, "refractive_index_at_589_nm": 1.64, "birefringence_at_long_wavelengths": 0.005, "birefringence_at_589_nm": 0.005, "abbe_number": 47, "onset_of_direct_absorption_at_1_per_μm_eV": 6.62, "onset_above_band_gap_eV": 0.23, "onset_of_direct_absorption_at_10_per_μm_eV": 7.32, "direct_absorption_at_589_nm_per_μm": 0, "efficiency_of_an_ideal_solar_cell_0.5_μm_thick_by_direct_absorption_percent": 0.0}, "ground_state": {"method": "r²SCAN+rVV10", "program": "dft", "energy_above_hull_meV_per_atom": 42, "magnetic_order": "none"}, "notes_on_the_results": {"notes": ["Every transition is moved up by 0.74 eV, which makes the least direct gap 6.60 eV, as in HSE06. The band gap in HSE06 is 6.40 eV, and without phonons nothing is absorbed between the two.", "The transition across r²SCAN+rVV10's least direct gap, at Γ, is allowed: its Kane energy 2|p|²/m is 5.61 eV, as a mean over polarisations (5.6 across c and 5.7 along c). That is summed over the 3 transitions within about 0.03 eV of the lowest.", "The polarisations' onsets lie close together: their spread, from where one reaches 1 per μm to where all do, is 0.02 eV.", "Up to 14 eV, the mean ε₂, smoothed by 0.1 eV, has peaks of 3.2 at 7.8 eV, 3.6 at 9.3 eV, 3.3 at 10.4 eV and 2.8 at 13.6 eV."]}, "run_times": {"this_property": ["HSE06 single point with band energies (12 atoms, 25 k-points, bands at 5 k-points): 13 s on 16 vCPUs (AMD EPYC).", "r²SCAN+rVV10 single point with independent-particle optics (12 atoms, 49 k-points, 132 bands, k·p interpolation between the k-points): 78 s on 4 vCPUs (Intel Xeon).", "r²SCAN+rVV10 single point with independent-particle optics (12 atoms, 49 k-points, 1 k-point for the optics, 52 empty bands): 37 s on 4 vCPUs (Intel Xeon).", "Together these used 11 vCPU-minutes."]}}